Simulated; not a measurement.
{"formula": "Hf3Au4Sn4", "space_group": "I-42m", "property": "effective masses", "method": {"name": "r²SCAN without spin–orbit coupling or phonons, as the bare bands' conductivity masses, averaged over each edge's carriers at 300 K", "program": "The DFT code and BoltzTraP2 26.3.1", "known_error": "In our tests against HSE06 with spin–orbit coupling, r²SCAN's mean masses were 8% off for the electrons of 12 semiconductors and 13% off for the holes of nine, which were mostly too light."}, "notes": ["A carrier's mass is the harmonic mean over directions.", "The distance to the next band is the least at one k-point, among the states within 0.1 eV of the edge.", "Spin–orbit coupling on its heavy atoms can change the masses markedly.", "Values are capped at 50 mₑ. A heavier mass is only rough, and the interpolation's noise can make it far too light.", "Coordinates of k are in the reciprocal axes of the conventional cell.", "The remaining notes are on the crystal's structure and ground state.", "In an intermetallic compound, boride, carbide or silicide of a transition metal, the gap in r²SCAN can be too wide as well as too narrow."], "values": {"electron_mass_mₑ": 0.55, "electron_masses_by_direction_mₑ": {"in the ab plane": 0.88, "along c": 0.31}, "electron_density_of_states_mass_mₑ": 1.2, "effective_density_of_conduction_states_at_300_K_per_cm3": 3.4e+19, "conduction_bottom_at": "zone-boundary point k = (0, 0, 1)", "distance_to_the_next_conduction_band_eV": 0.0, "hole_mass_mₑ": 0.45, "hole_masses_by_direction_mₑ": {"in the ab plane": 0.3, "along c": "over 50"}, "hole_density_of_states_mass_mₑ": 1.3, "effective_density_of_valence_states_at_300_K_per_cm3": 3.9e+19, "valence_top_at": "zone-boundary point k = (0.5, 0.5, 0)", "distance_to_the_next_valence_band_eV": 0.4}, "structure": {"cell": {"a": 6.422, "c": 12.789}, "sites": [["Hf", "2a", 0, 0, 0], ["Hf", "4d", 0, 0.5, 0.25], ["Au", "8i", 0.2374, 0.2374, 0.1283], ["Sn", "4c", 0, 0.5, 0], ["Sn", "4e", 0, 0, 0.2666]], "relaxed_in": "r²SCAN", "starting_structure": "a calculated one from the Open Quantum Materials Database"}, "ground_state": {"method": "r²SCAN", "program": "dft", "energy_above_hull_meV_per_atom": 0, "magnetic_order": "none"}, "notes_on_the_results": {"notes": ["Two bands meet at the conduction bottom, to within 5 meV.", "Holes, whose edge lies at the zone-boundary point k = (0.5, 0.5, 0): 0.30 mₑ in the ab plane and 55 along c, with a harmonic mean of 0.45. Their density-of-states mass, with all bands and valleys, is 1.34 mₑ. At the edge's own wavevector, the next band lies 0.48 eV lower. Among the states within 0.1 eV of the edge, that vertical distance falls to about 0.40 eV."]}, "run_times": {"this_property": ["r²SCAN single point with band energies (11 atoms, 5×5×5 k-mesh, bands at 27 k-points): 23 s on 4 vCPUs (AMD EPYC).", "r²SCAN single point with band energies, 5 runs (11 atoms, 5×5×5 k-mesh): from 24 s (bands at 158 k-points) to 49 s (bands at 320 k-points) on 16 vCPUs (AMD EPYC), summing to 3.2 min.", "BoltzTraP2, band interpolation and Boltzmann transport (11 atoms, 7 bands, 639 irreducible k-points): 11 s on 4 vCPUs (AMD EPYC).", "Together these used 53 vCPU-minutes."]}}